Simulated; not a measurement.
{"formula": "Sr2Mn2O5", "space_group": "Pbam", "property": "shifts of the vibrations at Γ with pressure", "method": {"name": "harmonic modes at Γ, from force constants by displacements in r²SCAN+U, in cells with 2% less and more volume, with the shape and atoms relaxed, in the same magnetic order", "program": "The DFT code, with our own scripts for the modes and their slopes", "known_error": "We haven't tested a magnet's slopes against measurement, but in 14 insulators without moments, half of 62 measured slopes, all under 10 cm⁻¹ per GPa, were met within 0.4."}, "notes": ["A Grüneisen parameter is −d ln ν/d ln V, and a slope is that times the frequency over the bulk modulus, both at zero pressure and 0 K.", "In our tests, two codes' Grüneisen parameters differed by up to 0.15 for lines above 170 cm⁻¹, and mostly by up to 0.4 for those from 90 to 150, and none under 90 was compared. For a line near 90 cm⁻¹ that pressure softens fast, they were −5.9 and −4.4.", "Polar modes are taken at their transverse frequencies.", "The remaining notes are on the crystal's structure and ground state.", "In our tests on oxides, the gap in r²SCAN with a U missed measured ones by 0.5 eV on average, and was about as often too wide as too narrow.", "r²SCAN+U can choose the wrong magnetic order, or give one to a crystal that really has none."], "values": {"highest_mode_slope_cm-1_per_GPa": 5.8, "highest_mode_gruneisen_parameter": 1.06, "least_gruneisen_parameter_of_modes_from_50_cm-1": 0.58, "modes": [{"frequency_cm-1": 86, "symmetry": "Ag", "allowed_in": "Raman", "gruneisen_parameter": 1.6, "slope_cm-1_per_GPa": 1.1, "kinetic_energy_and_motion": "Sr 77%, Mn 16%"}, {"frequency_cm-1": 103, "symmetry": "B2g", "allowed_in": "Raman", "gruneisen_parameter": 1.2, "slope_cm-1_per_GPa": 1.0, "kinetic_energy_and_motion": "Sr 71%, Mn 17%"}, {"frequency_cm-1": 109, "symmetry": "Au", "allowed_in": "neither Raman nor infrared", "gruneisen_parameter": 1.5, "slope_cm-1_per_GPa": 1.4, "kinetic_energy_and_motion": "Sr 77%"}, {"frequency_cm-1": 113, "symmetry": "B2u", "allowed_in": "infrared", "gruneisen_parameter": 2.2, "slope_cm-1_per_GPa": 2.1, "kinetic_energy_and_motion": "Sr 80%"}, {"frequency_cm-1": 124, "symmetry": "B1g", "allowed_in": "Raman", "gruneisen_parameter": 2.0, "slope_cm-1_per_GPa": 2.1, "kinetic_energy_and_motion": "Sr 87%"}, {"frequency_cm-1": 127, "symmetry": "B3g", "allowed_in": "Raman", "gruneisen_parameter": 2.1, "slope_cm-1_per_GPa": 2.3, "kinetic_energy_and_motion": "Sr 98%"}, {"frequency_cm-1": 136, "symmetry": "Ag", "allowed_in": "Raman", "gruneisen_parameter": 2.2, "slope_cm-1_per_GPa": 2.5, "kinetic_energy_and_motion": "Sr 84%"}, {"frequency_cm-1": 138, "symmetry": "B3u", "allowed_in": "infrared", "gruneisen_parameter": 2.7, "slope_cm-1_per_GPa": 3.1, "kinetic_energy_and_motion": "Sr 64%, O 25%"}, {"frequency_cm-1": 151, "symmetry": "B3u", "allowed_in": "infrared", "gruneisen_parameter": 2.5, "slope_cm-1_per_GPa": 3.2, "kinetic_energy_and_motion": "Sr 70%, O 20%"}, {"frequency_cm-1": 155, "symmetry": "B1g", "allowed_in": "Raman", "gruneisen_parameter": 1.8, "slope_cm-1_per_GPa": 2.4, "kinetic_energy_and_motion": "Sr 91%"}, {"frequency_cm-1": 171, "symmetry": "B2u", "allowed_in": "infrared", "gruneisen_parameter": 2.87, "slope_cm-1_per_GPa": 4.1, "kinetic_energy_and_motion": "Sr 39%, O 38%, Mn 22%"}, {"frequency_cm-1": 186, "symmetry": "B1g", "allowed_in": "Raman", "gruneisen_parameter": 1.82, "slope_cm-1_per_GPa": 2.8, "kinetic_energy_and_motion": "Mn 63%, O 25%"}, {"frequency_cm-1": 187, "symmetry": "Au", "allowed_in": "neither Raman nor infrared", "gruneisen_parameter": 1.43, "slope_cm-1_per_GPa": 2.2, "kinetic_energy_and_motion": "Mn 55%, O 23%, Sr 22%"}, {"frequency_cm-1": 187, "symmetry": "Ag", "allowed_in": "Raman", "gruneisen_parameter": 2.56, "slope_cm-1_per_GPa": 4.0, "kinetic_energy_and_motion": "Mn 45%, O 39%, Sr 16%"}, {"frequency_cm-1": 190, "symmetry": "B1u", "allowed_in": "infrared", "gruneisen_parameter": 2.07, "slope_cm-1_per_GPa": 3.3, "kinetic_energy_and_motion": "Sr 52%, Mn 32%, O 16%"}, {"frequency_cm-1": 190, "symmetry": "B2g", "allowed_in": "Raman", "gruneisen_parameter": 1.65, "slope_cm-1_per_GPa": 2.6, "kinetic_energy_and_motion": "Mn 49%, Sr 29%, O 22%"}, {"frequency_cm-1": 193, "symmetry": "B2u", "allowed_in": "infrared", "gruneisen_parameter": 1.97, "slope_cm-1_per_GPa": 3.2, "kinetic_energy_and_motion": "O 58%, Mn 26%, Sr 16%"}, {"frequency_cm-1": 204, "symmetry": "B3u", "allowed_in": "infrared", "gruneisen_parameter": 2.34, "slope_cm-1_per_GPa": 4.0, "kinetic_energy_and_motion": "O 73%, Mn 17%"}, {"frequency_cm-1": 212, "symmetry": "B3g", "allowed_in": "Raman", "gruneisen_parameter": 0.72, "slope_cm-1_per_GPa": 1.3, "kinetic_energy_and_motion": "Mn 77%, O 22%"}, {"frequency_cm-1": 222, "symmetry": "B2u", "allowed_in": "infrared", "gruneisen_parameter": 2.43, "slope_cm-1_per_GPa": 4.5, "kinetic_energy_and_motion": "O 76%"}, {"frequency_cm-1": 225, "symmetry": "Ag", "allowed_in": "Raman", "gruneisen_parameter": 2.52, "slope_cm-1_per_GPa": 4.8, "kinetic_energy_and_motion": "O 90%"}, {"frequency_cm-1": 236, "symmetry": "B3u", "allowed_in": "infrared", "gruneisen_parameter": 1.63, "slope_cm-1_per_GPa": 3.2, "kinetic_energy_and_motion": "Mn 59%, O 41%"}, {"frequency_cm-1": 241, "symmetry": "B3u", "allowed_in": "infrared", "gruneisen_parameter": 1.85, "slope_cm-1_per_GPa": 3.8, "kinetic_energy_and_motion": "O 89%"}, {"frequency_cm-1": 245, "symmetry": "B1g", "allowed_in": "Raman", "gruneisen_parameter": 1.86, "slope_cm-1_per_GPa": 3.8, "kinetic_energy_and_motion": "O 62%, Mn 37%"}, {"frequency_cm-1": 263, "symmetry": "Ag", "allowed_in": "Raman", "gruneisen_parameter": 1.86, "slope_cm-1_per_GPa": 4.1, "kinetic_energy_and_motion": "O 50%, Mn 41%"}, {"frequency_cm-1": 316, "symmetry": "B1g", "allowed_in": "Raman", "gruneisen_parameter": 1.28, "slope_cm-1_per_GPa": 3.4, "kinetic_energy_and_motion": "O 79%, Mn 18%"}, {"frequency_cm-1": 320, "symmetry": "B2u", "allowed_in": "infrared", "gruneisen_parameter": 0.66, "slope_cm-1_per_GPa": 1.8, "kinetic_energy_and_motion": "O 57%, Mn 42%"}, {"frequency_cm-1": 324, "symmetry": "Ag", "allowed_in": "Raman", "gruneisen_parameter": 0.58, "slope_cm-1_per_GPa": 1.6, "kinetic_energy_and_motion": "O 65%, Mn 33%"}, {"frequency_cm-1": 330, "symmetry": "B3u", "allowed_in": "infrared", "gruneisen_parameter": 0.81, "slope_cm-1_per_GPa": 2.2, "kinetic_energy_and_motion": "O 67%, Mn 33%"}, {"frequency_cm-1": 341, "symmetry": "Au", "allowed_in": "neither Raman nor infrared", "gruneisen_parameter": 1.24, "slope_cm-1_per_GPa": 3.5, "kinetic_energy_and_motion": "O 98%"}, {"frequency_cm-1": 344, "symmetry": "B3g", "allowed_in": "Raman", "gruneisen_parameter": 1.18, "slope_cm-1_per_GPa": 3.4, "kinetic_energy_and_motion": "O 89%"}, {"frequency_cm-1": 344, "symmetry": "B1u", "allowed_in": "infrared", "gruneisen_parameter": 1.23, "slope_cm-1_per_GPa": 3.5, "kinetic_energy_and_motion": "O 99%"}, {"frequency_cm-1": 350, "symmetry": "Au", "allowed_in": "neither Raman nor infrared", "gruneisen_parameter": 1.2, "slope_cm-1_per_GPa": 3.5, "kinetic_energy_and_motion": "O 79%, Mn 20%"}, {"frequency_cm-1": 362, "symmetry": "B2g", "allowed_in": "Raman", "gruneisen_parameter": 1.1, "slope_cm-1_per_GPa": 3.3, "kinetic_energy_and_motion": "O 79%, Mn 21%"}, {"frequency_cm-1": 363, "symmetry": "B1u", "allowed_in": "infrared", "gruneisen_parameter": 1.12, "slope_cm-1_per_GPa": 3.4, "kinetic_energy_and_motion": "O 74%, Mn 26%"}, {"frequency_cm-1": 366, "symmetry": "B2u", "allowed_in": "infrared", "gruneisen_parameter": 0.76, "slope_cm-1_per_GPa": 2.3, "kinetic_energy_and_motion": "O 54%, Mn 44%"}, {"frequency_cm-1": 384, "symmetry": "B1g", "allowed_in": "Raman", "gruneisen_parameter": 0.7, "slope_cm-1_per_GPa": 2.3, "kinetic_energy_and_motion": "O 64%, Mn 33%"}, {"frequency_cm-1": 392, "symmetry": "B2u", "allowed_in": "infrared", "gruneisen_parameter": 1.23, "slope_cm-1_per_GPa": 4.0, "kinetic_energy_and_motion": "O 99%"}, {"frequency_cm-1": 396, "symmetry": "Ag", "allowed_in": "Raman", "gruneisen_parameter": 0.7, "slope_cm-1_per_GPa": 2.3, "kinetic_energy_and_motion": "O 59%, Mn 37%"}, {"frequency_cm-1": 421, "symmetry": "B3u", "allowed_in": "infrared", "gruneisen_parameter": 0.86, "slope_cm-1_per_GPa": 3.0, "kinetic_energy_and_motion": "O 81%, Mn 17%"}, {"frequency_cm-1": 436, "symmetry": "B1g", "allowed_in": "Raman", "gruneisen_parameter": 0.9, "slope_cm-1_per_GPa": 3.3, "kinetic_energy_and_motion": "O 75%, Mn 23%"}, {"frequency_cm-1": 541, "symmetry": "B3g", "allowed_in": "Raman", "gruneisen_parameter": 1.84, "slope_cm-1_per_GPa": 8.4, "kinetic_energy_and_motion": "O 87%; stretches Mn–O"}, {"frequency_cm-1": 552, "symmetry": "B2g", "allowed_in": "Raman", "gruneisen_parameter": 1.76, "slope_cm-1_per_GPa": 8.2, "kinetic_energy_and_motion": "O 88%; stretches Mn–O"}, {"frequency_cm-1": 554, "symmetry": "Au", "allowed_in": "neither Raman nor infrared", "gruneisen_parameter": 1.72, "slope_cm-1_per_GPa": 8.0, "kinetic_energy_and_motion": "O 89%; stretches Mn–O"}, {"frequency_cm-1": 556, "symmetry": "B3u", "allowed_in": "infrared", "gruneisen_parameter": 1.2, "slope_cm-1_per_GPa": 5.6, "kinetic_energy_and_motion": "O 93%; stretches Mn–O"}, {"frequency_cm-1": 556, "symmetry": "B2u", "allowed_in": "infrared", "gruneisen_parameter": 1.51, "slope_cm-1_per_GPa": 7.0, "kinetic_energy_and_motion": "O 91%; stretches Mn–O"}, {"frequency_cm-1": 563, "symmetry": "Ag", "allowed_in": "Raman", "gruneisen_parameter": 1.18, "slope_cm-1_per_GPa": 5.6, "kinetic_energy_and_motion": "O 85%, Mn 15%; stretches Mn–O"}, {"frequency_cm-1": 563, "symmetry": "B1u", "allowed_in": "infrared", "gruneisen_parameter": 1.66, "slope_cm-1_per_GPa": 7.8, "kinetic_energy_and_motion": "O 90%; stretches Mn–O"}, {"frequency_cm-1": 628, "symmetry": "B2u", "allowed_in": "infrared", "gruneisen_parameter": 1.16, "slope_cm-1_per_GPa": 6.1, "kinetic_energy_and_motion": "O 98%; stretches Mn–O"}, {"frequency_cm-1": 644, "symmetry": "B1g", "allowed_in": "Raman", "gruneisen_parameter": 1.17, "slope_cm-1_per_GPa": 6.3, "kinetic_energy_and_motion": "O 90%; stretches Mn–O"}, {"frequency_cm-1": 646, "symmetry": "B3u", "allowed_in": "infrared", "gruneisen_parameter": 1.06, "slope_cm-1_per_GPa": 5.8, "kinetic_energy_and_motion": "O 88%; stretches Mn–O"}], "bulk_modulus_GPa": 119, "percent_change_of_axes_for_1_percent_of_volume": {"a": 0.4, "b": 0.39, "c": 0.21}}, "structure": {"cell": {"a": 5.519, "b": 10.772, "c": 3.815}, "sites": [["Sr", "4g", 0.2106, 0.1358, 0], ["Mn", "4h", 0.237, 0.3792, 0.5], ["O", "2b", 0, 0, 0.5], ["O", "4g", 0.2112, 0.3961, 0], ["O", "4h", 0.0318, 0.7275, 0.5]], "relaxed_in": "r²SCAN+U (U = 1.7 eV on Mn)", "starting_structure": "a measured one from the Crystallography Open Database"}, "ground_state": {"method": "r²SCAN+U", "program": "dft", "energy_above_hull_meV_per_atom": 0, "magnetic_order": "antiferromagnetic"}, "notes_on_the_results": {"notes": ["A separate calculation of its harmonic spectrum, by frozen waves, found no imaginary mode at its own wavevectors."]}, "run_times": {"this_property": ["r²SCAN+U relaxation in a fixed cell, 6 runs (36 atoms, 96 k-points, spin-polarised): from 33 s (2 steps) to 58 s (5 steps) on 16 vCPUs (AMD EPYC), summing to 4.2 min.", "r²SCAN+U finite-difference Γ-point phonons with their ground state, 3 runs (36 atoms, 36 k-points, spin-polarised): 7.2 to 12 min each on 16 vCPUs (Intel Xeon), summing to 29 min.", "Together these used 8.8 vCPU-hours."]}}